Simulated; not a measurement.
{"formula": "Cs4PtS", "space_group": "P4/mmm", "property": "band gap", "method": {"name": "HSE06, without phonons or spin–orbit coupling, but for the values that name the coupling", "program": "dft", "known_error": "In our tests on nine compounds of Pd, Pt or Ir without moments, none an oxide, fluoride or chloride, HSE06 missed the measured gap by 0.3 eV on average, either way."}, "notes": ["The change that spin–orbit coupling makes to the gap is from HSE06 made self-consistent with it."], "values": {"band_gap_eV": 1.98, "gap_type": "indirect", "valence_top_at": "A", "conduction_bottom_at": "Z", "least_direct_gap_eV": 2.19, "least_direct_gap_at": "Z", "band_gap_with_spin_orbit_eV": 1.79, "gap_type_with_spin_orbit": "direct, or nearly so", "least_direct_gap_with_spin_orbit_eV": 1.79}, "structure": {"cell": {"a": 5.763, "c": 8.118}, "sites": [["Cs", "4i", 0, 0.5, 0.2499], ["Pt", "1a", 0, 0, 0], ["S", "1d", 0.5, 0.5, 0.5]], "relaxed_in": "r²SCAN", "starting_structure": "a calculated one from the Open Quantum Materials Database"}, "ground_state": {"method": "r²SCAN", "program": "dft", "energy_above_hull_meV_per_atom": 19, "band_gap_eV": 1.48, "band_gap_with_spin_orbit_eV": 1.09, "magnetic_order": "none"}, "run_times": {"this_property": ["HSE06 single point (6 atoms, 64 k-points): 10 s on 16 vCPUs (AMD EPYC).", "HSE06 single point with band energies (6 atoms, 18 k-points, bands at 1 k-point): 6 s on 16 vCPUs (Intel Xeon).", "HSE06+SOC single point with band energies (6 atoms, 18 k-points, bands at 1 k-point): 19 s on 16 vCPUs (AMD EPYC).", "Together these used 9.3 vCPU-minutes."]}}